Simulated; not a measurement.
{"formula": "TaNi3Pd2", "space_group": "Cmmm", "property": "Bader charges", "method": {"name": "r²SCAN, with Bader's analysis of the density", "program": "our DFT code", "known_error": "In our tests on over 100 crystals, our DFT code's and VASP's mean charges of an element differed by 0.01 e in the median, and by about 0.3 e at most, in perchlorates, where our DFT code's match a calculation with all the electrons."}, "notes": ["Sites are numbered by element in the order of the structure's list, and are given only where an element's atoms differ by 0.05 e or more.", "A Bader charge is not an oxidation state: in a salt it's usually smaller, and in an alloy it also counts how the atoms share the space.", "Our own script averages the atoms' charges, and gives any maximum of the density on a bond between two like atoms of a non-metal or metalloid to those atoms.", "Electrons between the atoms, as in an electride, count as an atom's unless the density has a maximum there.", "The values leave out spin–orbit coupling."], "structure": {"cell": {"a": 3.798, "b": 11.266, "c": 3.652}, "sites": [["Ta", "2a", 0, 0, 0], ["Ni", "2c", 0.5, 0, 0.5], ["Ni", "4j", 0, 0.1631, 0.5], ["Pd", "4i", 0, 0.3369, 0]], "relaxed_in": "r²SCAN", "starting_structure": "a calculated one from the Alexandria database"}, "values": {"mean_charges_e": {"Ta": 1.48, "Ni": -0.15, "Pd": -0.51}, "charges_of_unlike_sites_e": {"Ni1": -0.24, "Ni2": -0.11}, "mean_basin_volumes_Å3": {"Ta": 12.4, "Ni": 11.6, "Pd": 15.5}}, "ground_state": {"method": "r²SCAN", "program": "our DFT code", "energy_above_hull_meV_per_atom": 95, "magnetic_order": "none"}, "run_times": {"this_property": ["Our DFT code, r²SCAN single point with Bader charges (6 atoms, 1,080 k-points): 52 s on 4 vCPUs (Intel Xeon)."]}}